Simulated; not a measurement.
{"fragment": "NH3", "formula": "H3N", "covered_by": "(MeCp)*, 3 in the cell, or 1.7 a nm²", "abbreviations": {"MeCp": "methylcyclopentadienyl, C6H7"}, "face": "Rh(211)", "about": "Part of a network of reactions for the thermal atomic layer deposition of Rh on itself. The slab was cut from the crystal at rev-vdW-DF2's lattice (a = 3.811 Å), and is 8.4 Å thick, with its lowest 50% of atoms held. It has (111) terraces three atoms wide, between (100) steps. In rev-vdW-DF2's tests of this slab with Cl, CO and an adatom, a finer k-mesh than the energies' moved an energy of adsorption by up to 0.02 eV (1.3%), a wider cell (where the site was the same) by 0.006 eV (0.4%), and more held layers by 0.03 eV (1.7%), where the percentages are of those energies' mean size. The clean slab has no moment in rev-vdW-DF2, but r²SCAN+rVV10 has a magnetic state that is 2 meV an atom lower, which isn't used.", "method": "Plane-wave PAW DFT in our DFT code. rev-vdW-DF2 made the structures and vibrations, from starts that learned potentials proposed, and r²SCAN+rVV10, optB88-vdW and RPBE are single points on those structures. optB88-vdW is close kin to rev-vdW-DF2, so their agreement shows little. RPBE has no dispersion, so it binds large fragments too weakly, to the slab and to each other. A star marks what is adsorbed. Energies are electronic, with no zero-point energy unless they say so. PET-MAD ran with D3 dispersion. The slab is Rh120, with its lowest 60 atoms held, in a cell of 1.78 nm² by 25 Å, with a dipole correction. Its k-mesh is 2×2 shifted for structures and 2×2 shifted for energies, which are extrapolated from a Gaussian smearing of 0.2 eV. Each energy had a search for lower electronic states. rev-vdW-DF2's also tested for a magnet, and the other methods have spin only where it found one. In a bond or a structure the slab's atoms are marked (s) and the layer's (l), and z is from the slab's highest atom under the layer alone. Atoms count as bonded within 1.22 times the sum of their covalent radii plus 0.1 Å, and hollows of different stacking aren't told apart. Wavenumbers are with the slab held still, so by the reduced mass the stretch of a bond to one of its atoms is too low, by up to about half where that atom is much the lighter. The layer is held still too, so the stretch of a heavy atom's bond to one of its light atoms can be several times too low. The layer's copies are spectators, and whatever the equation names is added to them. Every structure has that same count, which stay whole on the slab but are arranged anew, and its energy is taken against the layer alone, as its own search arranged it, which needn't be the lowest way. What is added can squeeze the spectators into the rest of a small cell, which can cost more than on a wide face at this coverage. Only a metal atom that is added, bare or in a complex, may bond to spectators, and not if one of its ligands is their like. Any other bond to one counts as another species, and so as another step. Whether such a layer would form, or last at a process's temperature, isn't tested here.", "the_layer_alone_in_rev-vdW-DF2": {"copies_by_their_bonds": {"C to 1 Rh (×5)": 3}}, "known_errors": ["Against 9 binding energies of H, O and small molecules on Ru, Rh and Ir, derived from measurements, the mean absolute error was 0.33 eV (29% of the mean size) in rev-vdW-DF2, 0.49 (43%) in r²SCAN+rVV10, 0.33 (29%) in optB88-vdW and 0.29 (25%) in RPBE. In rev-vdW-DF2, all of them were too strong. RPBE's error is mostly that of NH₃ and two alkanes, which it binds too weakly or not at all. In rev-vdW-DF2, 7 differences between them of over 0.2 eV (0.61 on average) were 25% off, and 100% had the right sign. So rev-vdW-DF2 missed our pass mark (0.2 eV and 25%, with differences under 50% off and 85% right in sign). Trends between faces are barely tested. No measured case had a halogen, a precursor or a large ligand, or was on Mo or a compound.", "That check is of clean faces. Among spectators only two values were checked, water's binding among O on Ru and CO's barrier to burning among O on Rh (with 0.44 of a layer, against the measured 0.5), and the mean absolute error was 0.18 eV (20% of the mean size) in rev-vdW-DF2, 0.33 (37%) in r²SCAN+rVV10, 0.18 (21%) in optB88-vdW and 0.27 (30%) in RPBE. These are too few for a pass.", "A lower arrangement may exist. A fragment that is no step's reactant has seldom had such a start.", "Of 161 random states and tops on covered faces, a search twice as long from another seed found one lower by over 0.1 eV for 29 (18%), by 1.12 eV at most, and only a higher one for 25. It found one for 1 of the 2 that had none.", "In 14 random cases with no spin in the narrower cells, VASP's r²SCAN+rVV10 gave the saddles' heights over their two ends within 0.008 eV of this program's on average (1.0% of their mean size), and 0.04 eV at worst."], "search": "The learned potential PET-MAD relaxed 66 starts, and then 32 changes to the lowest. Another learned potential relaxed the lowest again. DFT relaxed 4 of the proposed structures.", "reaction": "NH3(g) → NH3*", "its_energy_eV": {"covered": {"rev-vdW-DF2": -0.97, "r²SCAN+rVV10": -1.08, "optB88-vdW": -0.98, "RPBE": -0.54, "range": "0.54 eV, 61% of their mean size (0.11 eV without RPBE)", "signs": "agree"}, "clean": {"rev-vdW-DF2": -1.21, "r²SCAN+rVV10": -1.32, "optB88-vdW": -1.2, "RPBE": -0.71}}, "rise_from_the_clean_face_eV": {"rev-vdW-DF2": 0.23, "r²SCAN+rVV10": 0.24, "optB88-vdW": 0.22, "RPBE": 0.16, "range": "0.08 eV, 38% of their mean size (0.02 eV without RPBE)", "signs": "agree"}, "in_rev-vdW-DF2": {"bonded": "N to 1 Rh", "bonded_on_the_clean_face": "N to 1 Rh", "bonds_to_the_slab_Å": {"N1–Rh(s)": [2.15]}, "own_bonds_Å": {"N1–H2": 1.02, "N1–H3": 1.02, "N1–H4": 1.02}, "bader_charge_e": 0.15, "bader_charges_e": {"N1": -0.99, "H2": 0.38, "H3": 0.39, "H4": 0.38}, "work_function_eV": {"the_layer_alone": 4.05, "with_it": 3.68}, "wavenumbers_cm-1": "45 68 89 336 547 557 1108 1576 1587 3324 3439 3441", "to_the_nearest_spectators_Å": ["H4–H(l) 3.35", "H2–H(l) 3.41", "N1–H(l) 3.79"], "structure_Å": "N1 0.00 0.00 2.13; H2 0.60 -0.73 2.52; H3 -0.96 -0.18 2.42; H4 0.29 0.91 2.51; Rh(s) 0.06 0.00 -0.02; H(l) 1.90 3.76 1.80; H(l) 1.90 -3.88 2.69; H(l) 3.67 0.80 1.70"}, "notes": ["Some of the clean face's values are from a cell of another width."], "run_times": ["a search for a fragment's layers with the learned potential PET-MAD (250 atoms): 10,582 s on 16 vCPUs (AMD EPYC).", "anneals by molecular dynamics, and relaxations with a learned potential, and not DFT (159 atoms): 96 s on one shared H100.", "relaxations with a learned potential, and not DFT, 2 runs (159 to 163 atoms): 1 to 2 s each on one shared H100.", "rev-vdW-DF2 relaxation of a slab in our DFT code, 8 runs (159 to 163 atoms): 344 to 1,196 s each on 16 vCPUs (AMD EPYC, Intel Xeon).", "rev-vdW-DF2 single point on a slab in our DFT code, with a search for lower electronic states, 4 runs (159 to 163 atoms): 113 to 1,054 s each on 16 vCPUs (AMD EPYC, Intel Xeon).", "a search for a fragment's poses with the learned potential PET-MAD (124 atoms): 209 s on 16 vCPUs (Intel Xeon).", "a search for a fragment's poses among spectators with the learned potential PET-MAD (163 atoms): 729 s on 16 vCPUs (Intel Xeon).", "r²SCAN+rVV10 single point on a slab in our DFT code, with a search for lower electronic states, 2 runs (159 to 163 atoms): 217 to 660 s each on 16 vCPUs (AMD EPYC, Intel Xeon).", "optB88-vdW single point on a slab in our DFT code, with a search for lower electronic states, 2 runs (159 to 163 atoms): 123 to 277 s each on 16 vCPUs (AMD EPYC, Intel Xeon).", "RPBE single point on a slab in our DFT code, with a search for lower electronic states, 2 runs (159 to 163 atoms): 156 to 168 s each on 16 vCPUs (Intel Xeon).", "rev-vdW-DF2 force constants of an adsorbate by finite differences in our DFT code (163 atoms): 3,014 s on 16 vCPUs (Intel Xeon)."]}